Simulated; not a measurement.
{"reaction": "Ir(thd)(CO)2 → Ir(thd)(CO) + CO", "what": "Loss of CO from dicarbonyl(2,2,6,6-tetramethyl-3,5-heptanedionato)iridium as a neutral molecule, in the gas", "ligands": {"thd": "2,2,6,6-tetramethyl-3,5-heptanedionato", "CO": "carbonyl"}, "about": "Each species is calculated as one uncharged molecule in vacuum, in its lowest form found, whatever its form in a real solid, liquid or vapour. Molecules are chosen to fill series, and some have never been made.", "series": ["Loss of CO from Ir(CO)2Z as a neutral molecule, in the gas"], "method": {"program": "The DFT code, in Gaussian basis sets, with all electrons and scalar relativity (X2C).", "structures": "Shapes, conformers and spins were searched with the learned potential OrbMol-v2. The lowest few of each spin were then relaxed in PBE0-D3(BJ), which also gave the harmonic vibrations. That used x2c-TZVPPall on C and H, and the energies' basis on other atoms.", "energies": "Single points on those structures, each with a search for lower electronic states, in x2c-TZVPPall (quadruple zeta from K on) with added diffuse functions, and with no counterpoise correction. Open shells are unrestricted, and so is a singlet where that lowers it. Each species has the spin that is lowest in ωB97M-V, which is the main method. ωB97M(2) is a double hybrid. Its second-order term can fail badly for a partly filled d shell, above all in the first row.", "CCSD(T)": "On restricted Hartree–Fock orbitals, in x2c-TZVPPall, plus MP2's change on going to x2c-QZVPPall with added diffuse functions. Hf to Hg instead have cc-pwCVTZ-PP and cc-pwCVQZ-PP, with core potentials. The valence is correlated, with any shells just under it, and the rest is frozen. It isn't extrapolated to a complete basis.", "thermal_terms": "An ideal gas at 1 bar, of rigid rotors with PBE0-D3(BJ)'s unscaled harmonic vibrations. The entropy of modes under about 100 cm⁻¹ is damped by Grimme's formula. Only one conformer counts, so entropies and free energies of floppy molecules are rough. All the methods share these terms, and the spin–orbit shift.", "charges_and_bond_orders": "Intrinsic charges and spin populations come from the DFT code's own form of intrinsic atomic orbitals, and bond orders are Wiberg–Mayer indices in similar orbitals.", "spin_orbit_coupling": "Its shift is that of self-consistent two-component PBE0, in a triple-zeta basis with spin–orbit core potentials on heavy atoms. A light degenerate radical has its first-order lowering instead, and a free F, Cl or Br atom has its hydride's shift plus that lowering (an atom's from the DFT code's built-in PBE atom)."}, "check_against_measurements": "This reaction counts as unchecked, as the check had too few cases like it. On 25 measured binding enthalpies of neutral ligands (mostly CO on transition metals, and amines and ethers on group 13), ωB97M-V is off by a mean of 13 kJ/mol (12%), and misses the marks that were set beforehand.", "check_of_the_search": "Of 139 random reactions that were searched again, with 2.5 times the effort and other random starts, 0 of 263 species and 2 of 32 saddles came out over 4 kJ/mol lower. The largest fall in a barrier was 41 kJ/mol (13%). The reaction enthalpies moved by a mean of 0.1 kJ/mol (0.04%). That leaves out 1 whose repeat hadn't ended.", "products_less_reactants": {"enthalpy_at_298_K_kJ_per_mol": {"ωB97M-V": 274.4, "PBE0-D3(BJ)": 302.9, "r²SCAN-D4": 311.2, "ωB97M(2)": 292.6, "CCSD(T)": 284.4}, "agreement": "The 5 values agree on its sign. They span 37 kJ/mol, or 13% of ωB97M-V's.", "its_parts_kJ_per_mol": {"ωB97M-V electronic energy": 289.1, "spin–orbit shift": -7.1, "PBE0-D3(BJ) zero-point energy": -10.5, "heating to 298 K": 2.9}, "PBE0-D3(BJ)_entropy_at_298_K_J_per_mol_K": 165, "ωB97M-V_Gibbs_energy_at_1_bar_kJ_per_mol": {"298 K": 225, "500 K": 191, "700 K": 157}, "D3(BJ)_dispersion's_part_of_PBE0's_value_kJ_per_mol": 7.6}, "the_broken_bond_in_PBE0-D3(BJ)": {"ligand": "CO", "distances_Å": {"Ir–C": 1.832}, "bond_order": 1.16, "relaxed_force_constant_N_per_m": 455, "ligand's_intrinsic_charge_e": -0.04, "ligand's_Bader_charge_e": -0.14, "electronic_energy_to_part_the_unrelaxed_fragments_kJ_per_mol": 335, "their_relaxation_afterwards_kJ_per_mol": {"the rest": -15, "the ligand": -2}}, "ceilings_on_the_rate": {"method": "A rough ceiling, as no path was searched: the equilibrium constant, times the rate at which the two products would rejoin if every collision of hard spheres 5 Å across did so, and at most kT/h. A barrier to rejoining, a change of spin or the need to line up makes the real rate lower, perhaps by powers of ten. It's the forward rate alone, in the high-pressure limit, so a small molecule at a reactor's pressure can be far slower, and a surface far faster. The rates aren't checked against measurements, and an error of 10 kJ/mol changes one 8-fold at 300 °C. The methods share their entropies, whose error can be tenfold too, and isn't in the spread.", "200 °C": {"log10_of_the_rate_per_s": {"ωB97M-V": -11.7, "PBE0-D3(BJ)": -14.9, "r²SCAN-D4": -15.8, "ωB97M(2)": -13.7, "CCSD(T)": -12.8}, "spread_across_methods_in_powers_of_ten": 4.1, "in_ωB97M-V": {"set_by": "the products' parting", "ΔH_kJ_per_mol": 274, "log10_of_the_prefactor_of_exp(−ΔH/RT)_per_s": 18.5}}, "300 °C": {"log10_of_the_rate_per_s": {"ωB97M-V": -6.4, "PBE0-D3(BJ)": -9.0, "r²SCAN-D4": -9.8, "ωB97M(2)": -8.1, "CCSD(T)": -7.3}, "spread_across_methods_in_powers_of_ten": 3.4, "in_ωB97M-V": {"set_by": "the products' parting", "ΔH_kJ_per_mol": 273, "log10_of_the_prefactor_of_exp(−ΔH/RT)_per_s": 18.4}}, "400 °C": {"log10_of_the_rate_per_s": {"ωB97M-V": -2.7, "PBE0-D3(BJ)": -4.9, "r²SCAN-D4": -5.6, "ωB97M(2)": -4.1, "CCSD(T)": -3.5}, "spread_across_methods_in_powers_of_ten": 2.9, "in_ωB97M-V": {"set_by": "the products' parting", "ΔH_kJ_per_mol": 272, "log10_of_the_prefactor_of_exp(−ΔH/RT)_per_s": 18.4}}}, "species": [{"species": "Ir(thd)(CO)2", "name": "dicarbonyl(2,2,6,6-tetramethyl-3,5-heptanedionato)iridium", "formula": "C13H19IrO4", "spin": "singlet", "spins_tried": ["singlet", "triplet"], "starts_relaxed": {"by the learned potential": 42, "by DFT, until clearly higher": 4}, "in_PBE0-D3(BJ)": {"bonds_to_the_centre": [{"ligand": "thd", "count": 1, "binds": "by 2 of its 2 possible donor atoms", "distances_Å": {"Ir–O": [2.017, 2.018]}, "sum_of_those_bonds'_orders": 0.68, "ligand's_intrinsic_charge_e": -0.47}, {"ligand": "CO", "count": 2, "distances_Å": {"Ir–C": 1.832}, "bond_order": 1.16, "relaxed_force_constant_N_per_m": 455, "ligand's_intrinsic_charge_e": -0.04}], "angles_degrees": {"C–Ir–C": [89], "C–Ir–O": [92, 179], "O–Ir–O": [88]}, "centre's_charge_e": {"intrinsic": 0.55, "Bader": 0.85}, "dipole_moment_D": 4.6, "highest_filled_level_eV": -6.81, "orbital_gap_eV": 5.16, "zero_point_energy_kJ_per_mol": 791.3, "entropy_at_298_K_J_per_mol_K": 606, "strongest_harmonic_infrared_bands_[cm⁻¹,km/mol]": [[1580, 538], [1622, 478], [2096, 998], [2165, 950], [3126, 185]], "atoms_Å": "Ir 0.000 0.000 0.000; C -3.491 -3.183 -2.877; C -2.452 -2.070 -2.898; C -3.084 -0.798 -3.471; C -1.272 -2.496 -3.776; C -1.899 -1.732 -1.520; O -1.031 -0.801 -1.537; C -2.327 -2.400 -0.375; C -1.861 -2.150 0.913; C -2.375 -2.931 2.116; C -1.175 -3.637 2.754; C -2.964 -1.924 3.108; C -3.436 -3.964 1.758; O -0.984 -1.277 1.213; H -3.836 -3.368 -3.896; H -4.363 -2.916 -2.277; H -3.078 -4.119 -2.495; H -2.357 0.012 -3.514; H -3.449 -0.993 -4.482; H -3.929 -0.470 -2.862; H -0.799 -3.401 -3.388; H -1.624 -2.705 -4.789; H -0.520 -1.709 -3.825; H -3.070 -3.167 -0.496; H -0.407 -2.918 3.037; H -0.733 -4.361 2.066; H -1.498 -4.173 3.649; H -3.822 -1.404 2.678; H -3.299 -2.447 4.006; H -2.220 -1.181 3.395; H -3.755 -4.477 2.667; H -4.319 -3.503 1.312; H -3.053 -4.721 1.071; C 0.880 1.152 -1.120; O 1.424 1.866 -1.828; C 0.927 0.710 1.411; O 1.502 1.145 2.298"}}, {"species": "Ir(thd)(CO)", "name": "carbonyl(2,2,6,6-tetramethyl-3,5-heptanedionato)iridium", "formula": "C12H19IrO3", "spin": "singlet", "spins_tried": ["singlet", "triplet"], "starts_relaxed": {"by the learned potential": 58, "by DFT, until clearly higher": 4}, "in_PBE0-D3(BJ)": {"bonds_to_the_centre": [{"ligand": "thd", "count": 1, "binds": "by 2 of its 2 possible donor atoms", "distances_Å": {"Ir–O": [1.927, 1.987]}, "sum_of_those_bonds'_orders": 1.06, "ligand's_intrinsic_charge_e": -0.36}, {"ligand": "CO", "count": 1, "distances_Å": {"Ir–C": 1.817}, "bond_order": 1.29, "relaxed_force_constant_N_per_m": 477, "ligand's_intrinsic_charge_e": -0.12}], "angles_degrees": {"C–Ir–O": [91, 175], "O–Ir–O": [94]}, "centre's_charge_e": {"intrinsic": 0.48, "Bader": 0.73}, "dipole_moment_D": 4.72, "highest_filled_level_eV": -6.07, "orbital_gap_eV": 3.64, "zero_point_energy_kJ_per_mol": 767.5, "entropy_at_298_K_J_per_mol_K": 573, "strongest_harmonic_infrared_bands_[cm⁻¹,km/mol]": [[1562, 383], [1590, 314], [2087, 1274], [3050, 127], [3126, 185]], "atoms_Å": "Ir 0.000 0.000 0.000; C 0.046 -5.458 0.134; C 0.546 -4.211 -0.584; C 0.056 -4.232 -2.035; C 2.077 -4.192 -0.559; C 0.058 -2.916 0.048; O 0.454 -1.858 -0.539; C -0.759 -2.907 1.180; C -1.255 -1.783 1.832; C -2.132 -1.897 3.077; C -2.426 -3.339 3.469; C -1.400 -1.201 4.228; C -3.453 -1.174 2.795; O -1.060 -0.558 1.510; H -1.044 -5.523 0.126; H 0.433 -6.342 -0.376; H 0.390 -5.497 1.169; H -1.035 -4.240 -2.082; H 0.424 -5.131 -2.533; H 0.416 -3.361 -2.580; H 2.464 -3.319 -1.083; H 2.463 -5.090 -1.047; H 2.453 -4.173 0.466; H -1.032 -3.861 1.593; H -2.958 -3.876 2.681; H -3.061 -3.340 4.357; H -1.516 -3.889 3.715; H -1.197 -0.158 3.987; H -0.450 -1.695 4.445; H -2.015 -1.238 5.129; H -3.280 -0.131 2.535; H -4.087 -1.213 3.682; H -3.991 -1.649 1.972; C -0.329 1.750 0.359; O -0.535 2.861 0.575"}}, {"species": "CO", "name": "carbon monoxide", "formula": "CO", "smiles": "[C-]#[O+]", "spin": "singlet"}], "run_times": ["search over shapes, conformers and spins, with the learned potential OrbMol-v2, 3 runs (2 to 37 atoms): 11 to 722 s each on 4 vCPUs (AMD EPYC, Intel Xeon).", "PBE0-D3(BJ) relaxations and vibrations, in the DFT code, 2 runs (35 to 37 atoms): 1,038 to 1,695 s each on 16 vCPUs (AMD EPYC).", "single points in four functionals, with PBE0's charges and bond orders, in the DFT code, 2 runs (35 to 37 atoms): 420 to 641 s each on 16 vCPUs (AMD EPYC).", "PBE0-D3(BJ) relaxations and vibrations, in the DFT code (2 atoms): 6 s on 4 vCPUs (AMD EPYC).", "single points in four functionals, with PBE0's charges and bond orders, in the DFT code (2 atoms): 9 s on 4 vCPUs (AMD EPYC).", "PBE0 single points without and with spin–orbit coupling, in the DFT code, 2 runs (35 to 37 atoms): 39 to 77 s each on 16 vCPUs (AMD EPYC).", "CCSD(T) in a triple-zeta basis, and MP2 in a quadruple-zeta one, in the DFT code, 2 runs (35 to 37 atoms): 155 to 238 s each on one H200.", "PBE0 single points without and with spin–orbit coupling, in the DFT code (2 atoms): 3 s on 4 vCPUs (AMD EPYC).", "CCSD(T) in a triple-zeta basis, and MP2 in a quadruple-zeta one, in the DFT code (2 atoms): 3 s on 4 vCPUs (AMD EPYC).", "PBE0-D3(BJ) single points of the two unrelaxed fragments, in the DFT code (35 atoms): 93 s on 16 vCPUs (AMD EPYC)."]}